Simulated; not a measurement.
{"formula": "RhSnIrO6", "space_group": "P4_2nm", "property": "magnetic ground state among collinear orders", "method": {"name": "r²SCAN", "program": "The DFT code, and the DFT code for spin–orbit coupling, in r²SCAN's locally collinear form", "known_error": "On oxides and halides that come out as metals without a U in our tests, it told rightly whether a magnet has a net moment or is an antiferromagnet in 25 of 44, and gave moments to 32 of 38 that have no magnetic order. Its competing phases and elements may have used any of our builds. Put on one zero, their energies agreed within 0.13 meV per atom in nine of ten, but about one magnetic run in fifty ended in another state."}, "notes": ["The moments are spins alone, and a site's is that within a sphere whose radius is about 0.4 of its atom's shortest bond. That holds only a third to three quarters of a 4d or 5d ion's spin.", "A label such as O1 counts that element's sites, in the structure's order.", "The values with spin–orbit coupling rest on a further run, with no atom moved and the spins started along c. All the others leave it out.", "Without a U, r²SCAN can turn an insulating oxide or halide with moments into a metal.", "The magnetic orders were compared without spin–orbit coupling, which is strong on Ir, and can change which is lowest.", "r²SCAN can give a metal moments that are too large, or that the real one lacks, and can choose the wrong order."], "caution": "Some of these results are doubtful; see the notes after them.", "structure": {"cell": {"a": 4.586, "c": 9.5}, "sites": [["Rh", "2a", 0, 0, 0], ["Sn", "2a", 0, 0, 0.3313], ["Ir", "2a", 0, 0, 0.6636], ["O", "4c", 0.1852, 0.1852, 0.8302], ["O", "4c", 0.1932, 0.1932, 0.502], ["O", "4c", 0.199, 0.199, 0.163]], "relaxed_in": "r²SCAN", "starting_structure": "a calculated one from the Alexandria database"}, "values": {"magnetic_order": "antiferromagnetic", "kind_of_order_is_decided_in_this_method": true, "net_moment_μB_per_formula_unit": 0.0, "site_moments_μB": {"Rh": [0.12, -0.12], "Ir": [0.56, -0.56], "O1": [0.07, -0.07], "O2": [0.1, -0.1], "O3": [0.09, -0.09]}, "with_spin_orbit": {"sizes_of_spin_moments_μB": {"Ir": 0.49}}, "without_it_on_the_same_k_points": {"sizes_of_spin_moments_μB": {"Ir": 0.57}}, "list_of_orders": [{"order": "the ground state's order (spins opposed in all of the Ir–Ir pairs at 4.59 Å)", "energy_meV_per_magnetic_atom": -29}, {"order": "spins opposed in all of the Ir–Rh pairs at 3.20 Å and none of the Ir–Ir pairs at 4.59 Å", "energy_meV_per_magnetic_atom": -27}, {"order": "spins opposed in half of the Ir–Ir pairs at 4.59 Å", "energy_meV_per_magnetic_atom": -16.6}, {"order": "parallel spins (0.2 μB on Rh)", "energy_meV_per_magnetic_atom": 0}]}, "ground_state": {"method": "r²SCAN", "program": "The DFT code, and the DFT code for spin–orbit coupling, in r²SCAN's locally collinear form", "energy_above_hull_meV_per_atom": 69}, "notes_on_the_results": {"notes": ["By their coarse meshes of k-points, the list's energies can be several meV off.", "Spins are opposed in all of the Ir–Ir pairs at 4.59 Å and in half at 5.75 Å. The spins form (111) layers 1.5 Å apart, two up and two down.", "This is the lowest state found from 16 collinear starts. The list's distances and energies, per Ir, are from rougher runs with fewer k-points, on the structure relaxed from parallel spins. With the two compared states relaxed and with the full k-points, this state lies 32 meV per Ir below parallel spins. The list leaves out further states, from −13.6 up.", "With spin–orbit coupling, Ir's spin density can point many ways within each atom, and r²SCAN has no unique form for that. The run with it takes the locally collinear form, which follows the spin's direction at each point. The gap and Ir's spin can depend strongly on that choice, and on the code. The projected form, which is the DFT code's default and takes only the spin along one axis, tends to give narrower gaps, and the multicollinear form wider ones. None is known to be the most accurate.", "The integral of the spin density's size, whatever its direction, is 1.42 μB per formula unit with the coupling and 1.61 without it."]}}